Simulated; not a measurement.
{"formula": "CaIrZnAl", "space_group": "Cmc2_1", "property": "relaxed structure and formation energy", "method": {"name": "r²SCAN", "program": "our DFT code", "known_error": "On alloys and other crystals with few anions or none in our tests, it missed measured formation enthalpies by 0.05 eV per atom and volumes by 1.5% on average. Its competing phases and elements may have used any of our builds. Put on one zero, their energies agreed within 0.13 meV per atom in nine of ten, but about one magnetic run in fifty ended in another state."}, "notes": ["A learned potential took the relaxation's first steps, and DFT finished it. No distortion of lower symmetry was looked for, except any that an order of spins or orbitals brings, so the crystal may be unstable against one.", "The values with spin–orbit coupling rest on a further run, with no atom moved. All the others leave it out. In our tests on six compounds, our DFT code and VASP differed by 0.01 eV per atom on average in the coupling's effect on the formation energy.", "The hull is built from a list of measured and predicted phases of these elements, in the same method. Most of those were relaxed by a learned potential and then loosely by DFT, which in a few left the potential's cell as it was.", "In our tests the cohesive energies of 22 transition metals missed by 0.4 eV per atom on average, and a compound carries its elements' errors in proportion.", "The states at the Fermi level are averaged over about 0.1 eV.", "The formation energy is relative to fcc Ca, fcc Ir, hcp Zn and fcc Al.", "Our list of phases has no other structure of this formula, so none was compared."], "values": {"formation_energy_eV_per_atom": -0.574, "energy_above_hull_meV_per_atom": 86, "cohesive_energy_eV_per_atom": 4.14, "band_gap_eV": 0.0, "states_at_fermi_level_per_eV_per_atom": 0.51, "unenhanced_sommerfeld_coefficient_mJ_per_K2_per_mol_of_atoms": 1.2, "density_g_per_cm3": 6.85, "volume_Å3_per_atom": 19.66, "magnetic_order": "none", "formation_energy_with_spin_orbit_eV_per_atom": -0.562, "band_gap_with_spin_orbit_eV": 0.0, "states_at_fermi_level_with_spin_orbit_per_eV_per_atom": 0.5, "dimensions_of_bonding": 3, "is_polar": true, "nearest_neighbours_Å": {"Ir–Al": 2.48, "Ir–Zn": 2.56, "Ca–Ir": 2.95}, "neighbours": {"Ca": "3 Ir (1 at 2.95 and 2 at 3.12 Å), 5 Al (1 at 3.18, 2 at 3.29 and 2 at 3.49 Å) and 5 Zn (2 at 3.24, 2 at 3.32 and 1 at 3.36 Å)", "Ir": "3 Al (2 at 2.48 and 1 at 2.53 Å), 3 Zn (1 at 2.56 and 2 at 2.59 Å) and 3 Ca (1 at 2.95 and 2 at 3.12 Å)", "Zn": "3 Ir (1 at 2.56 and 2 at 2.59 Å), 3 Al (1 at 2.80 and 2 at 2.82 Å) and 5 Ca (2 at 3.24, 2 at 3.32 and 1 at 3.36 Å)", "Al": "3 Ir (2 at 2.48 and 1 at 2.53 Å), 3 Zn (1 at 2.80 and 2 at 2.82 Å) and 5 Ca (1 at 3.18, 2 at 3.29 and 2 at 3.49 Å)"}, "shortest_distances_of_other_pairs_Å": {"Ca–Ca": 3.83}, "lowest_mixture_of_other_formulas": [{"formula": "CaZn2", "space_group": "Imma", "share_of_atoms": 0.375, "formation_energy_eV_per_atom": -0.318, "structure_is_from": "the Materials Project"}, {"formula": "CaIrAl", "space_group": "P4/nmm", "share_of_atoms": 0.375, "formation_energy_eV_per_atom": -0.751, "structure_is_from": "our own calculations"}, {"formula": "IrAl", "space_group": "Pm-3m", "share_of_atoms": 0.25, "formation_energy_eV_per_atom": -1.037, "structure_is_from": "the Materials Project"}], "energy_above_that_mixture_meV_per_atom": 86}, "structure": {"cell": {"a": 4.059, "b": 10.615, "c": 7.301}, "sites": [["Ca", "4a", 0, 0.0548, 0], ["Ir", "4a", 0, 0.2226, 0.491], ["Zn", "4a", 0, 0.3435, 0.1881], ["Al", "4a", 0, 0.3228, 0.8061]], "relaxed_in": "r²SCAN", "before_relaxation": {"source": "a calculated one from the Open Quantum Materials Database", "space_group": "Cmc2_1", "cell": {"a": 4.084, "b": 10.557, "c": 7.267}, "sites": [["Ca", "4a", 0, 0.0591, 0], ["Ir", "4a", 0, 0.2187, 0.4895], ["Zn", "4a", 0, 0.3541, 0.1915], ["Al", "4a", 0, 0.3304, 0.8023]]}}, "notes_on_the_results": {"notes": ["No lower state came from starting with parallel or opposed spins."]}, "run_times": {"relaxation_and_ground_state": ["The learned potential PET-MAD, first guess at the structure, which DFT may not use (8 atoms): 11 s on 4 vCPUs (Intel Xeon).", "Our DFT code, r²SCAN single point, 7 runs (8 atoms): from 15 s (240 k-points, light settings) to 48 s (240 k-points, spin-polarised, light settings) on 4 vCPUs (Intel Xeon), summing to 3.8 min.", "Our DFT code, r²SCAN single point, 5 runs (spin-polarised, light settings): from 13 s (16 atoms, 120 k-points) to 30 s (16 atoms, 150 k-points) on 16 vCPUs (Intel Xeon), summing to 1.8 min.", "Our DFT code, r²SCAN relaxation (8 atoms, 240 k-points, 6 steps): 14 s on 16 vCPUs (Intel Xeon).", "Our DFT code, r²SCAN single point with band energies (8 atoms, 288 k-points, bands at 244 k-points): 27 s on 16 vCPUs (Intel Xeon).", "Our DFT code, r²SCAN single point with density of states (8 atoms, 108 k-points, 864-point k-mesh for the density of states): 41 s on 4 vCPUs (Intel Xeon).", "Our DFT code, r²SCAN+SOC single point with density of states (8 atoms, 108 k-points, 864-point k-mesh for the density of states): 28 s on 16 vCPUs (Intel Xeon).", "Together these used 67 vCPU-minutes."]}}